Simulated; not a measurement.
{"material": "amorphous Sb₃₉Ge₁₇Te₄₄", "nominal_atomic_percent": {"Ge": 17.0, "Sb": 39.0, "Te": 44.0}, "how_its_cells_were_made": "A learned potential (a NEP) cooled 6 melts of about 100 atoms (starting temperature 1200 K) at 0.7 to 2.1 K/ps, under 0.3 GPa, and another, PET-MAD, annealed them. VASP, in r²SCAN+rVV10 without spin, then relaxed each glass's atoms and volume at 0 K. The melts were cooled under a load, which was chosen to bring six trial glasses near their measured densities. So fast a quench leaves more disorder than a real glass has, and the composition may really crystallise or unmix.", "cells": 4, "density": {"method": "The volume that VASP's r²SCAN+rVV10 gave after the learned potential's quench.", "known_error": "It was about 4% under the measured density in 32 chalcogenide glasses and films.", "g_per_cm3": 5.84}, "thermal_conductivity": {"method": "Calculated by the harmonic theory of Allen and Feldman, in r²SCAN+rVV10 without spin, by our plane-wave PAW DFT code. That relaxed each cell's atoms again at its volume, to 0.003 eV/Å, and found its force constants by perturbation theory, at 300 eV and Γ. They were interpolated to 4×4×4 wavevectors. The long-ranged forces of the Born charges are left out in every cell, where the filled and empty levels at that k-point, which may be a defect's, lie within 0.5 eV, and the levels there are smeared by 0.05 eV. A mode's diffusivity sums its couplings to the others by the heat flux, and we gave that sum's delta function a Gaussian's standard deviation of 0.28 to 0.29 meV, which is four spacings of the lower half of the modes. The modes have Bose–Einstein statistics, and the structure is frozen at every temperature. Anharmonicity, the long free paths of sound waves, any electrons' heat and a film's interfaces are left out.", "known_error": "It usually reads low, and it failed its check on changes. For about 35 chalcogenide glasses and films at room temperature, it gave a median of about 0.75 of the measured value, and 0.6 to 1.15 for eight in ten. Most bulk selenides read about 0.7, as did Ge₂Sb₂Te₅, the best-measured film, while one laboratory's films and two Te-rich glasses mostly read high. It followed the changes among bulk Ge–Ga–Se glasses, but among like tellurides it did worse than assuming none. Other temperatures are unchecked, and many such glasses soften or crystallise below 600 K.", "numerical_tests": "In tests on about ten chalcogenide cells, another k-point moved the value at 300 K by up to 4%, and the recommended 500 eV by about 1% at most. Leaving out the Born charges' forces lowered it by 2 to 6%. VASP's force constants, with our own sum, gave 7% more in one cell. Twice the atoms moved GeSe₂'s by −1 ± 3%.", "cautions": ["Some of these results are doubtful; see the notes after them."], "at_300_k_w_per_m_k": 0.154, "its_standard_error_over_the_cells": 0.004, "by_cell_at_300_k_w_per_m_k": {"1": 0.142, "2": 0.158, "3": 0.157, "4": 0.158}, "thermal_diffusivity_at_300_k_mm2_per_s": 0.126, "by_temperature_w_per_m_k": {"100 K": 0.145, "150 K": 0.15, "200 K": 0.152, "250 K": 0.153, "300 K": 0.154, "400 K": 0.155, "500 K": 0.155, "600 K": 0.155}, "notes_on_the_results": {"cautions": ["In cell 4, some interpolated modes away from Γ are imaginary, and are left out.", "In cell 4, halving or doubling the Gaussian changes the value at 300 K by 12%.", "In cell 4, halving or doubling the Gaussian changes the value at 100 K by 13%."]}}, "minimum_thermal_conductivity": {"method": "Cahill and Pohl's formula, for comparison, with the speeds of sound from Voigt's averages of VASP's r²SCAN+rVV10 elastic constants. For those a learned potential proposed how the ions follow a strain.", "known_error": "It reads high. For about 35 chalcogenides, the value at 300 K was a median 1.3 times the measured one, and 1.1 to 2.1 for eight in ten. Such cells' Young's moduli average about 14% under the measured ones, so the speeds are probably a little low.", "longitudinal_and_transverse_speeds_km_per_s": [2.38, 1.29], "at_300_k_w_per_m_k": 0.26, "at_high_temperature_w_per_m_k": 0.27}, "thermodynamics": {"method": "Our harmonic sums over the same r²SCAN+rVV10 modes of our DFT code, at constant volume.", "known_error": "They weren't checked against measurements. They leave out anharmonicity, expansion, the glass transition and the configurational entropy.", "heat_capacity_j_per_g_k": {"100 K": 0.176, "150 K": 0.196, "200 K": 0.204, "250 K": 0.208, "300 K": 0.21, "400 K": 0.212, "500 K": 0.213, "600 K": 0.214}, "vibrational_entropy_at_300_k_j_per_k_and_mole_of_atoms": 48.3, "zero_point_energy_mev_per_atom": 18.6}, "vibrations": {"method": "Our sums over the same harmonic r²SCAN+rVV10 modes and Allen–Feldman diffusivities of our DFT code, with the cells pooled. A participation ratio is 1 where all atoms share a mode's energy equally.", "known_error": "They weren't checked against measurements. In four cells of various glasses, VASP's wavenumbers agreed within about 5 cm⁻¹ (root mean square). So small a cell describes the lowest band poorly, and overstates a localised mode's participation ratio.", "columns": ["per cent of the modes", "their mean diffusivity in mm²/s", "per cent of the conductivity at 300 K", "their mean participation ratio at Γ"], "by_wavenumber_per_cm": {"0 to 20": [3.0, 0.534, 13.1, 0.4], "20 to 40": [11.6, 0.289, 27.2, 0.49], "40 to 60": [15.9, 0.198, 25.6, 0.51], "60 to 80": [15.5, 0.14, 17.5, 0.47], "80 to 100": [9.3, 0.085, 6.4, 0.29], "100 to 120": [6.7, 0.048, 2.5, 0.18], "120 to 140": [8.9, 0.04, 2.8, 0.21], "140 to 160": [12.6, 0.036, 3.5, 0.22], "160 to 180": [7.7, 0.018, 1.1, 0.12], "180 to 200": [3.5, 0.006, 0.2, 0.05], "200 to 220": [3.3, 0.004, 0.1, 0.04], "220 to 240": [1.6, 0.002, 0.0, 0.02], "240 to 260": [0.4, 0.0, 0.0, 0.02]}}, "notes_on_the_results": {"remarks": ["3 of the 6 melts showed Bragg peaks at first, and ended amorphous only when cooled again, faster.", "2 of the 6 melts ended with crystallites or stacked layers, and are left out."]}, "run_times": ["r²SCAN+rVV10 relaxation, perturbation theory and Allen–Feldman sums in our DFT code, 4 runs (98 to 102 atoms): 1,029 to 3,079 s each on 16 vCPUs (AMD EPYC)."]}